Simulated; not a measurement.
{"formula": "MnSO4", "space_group": "C2/c", "property": "effective masses", "method": {"name": "r²SCAN+U without spin–orbit coupling or phonons, as the bare bands' conductivity masses, averaged over each edge's carriers at 300 K", "program": "The DFT code and BoltzTraP2 26.3.1"}, "notes": ["A carrier's mass is the harmonic mean over directions.", "The distance to the next band is the least at one k-point, among the states within 0.1 eV of the edge.", "The moments are held in their order, which a real crystal may have lost at 300 K. Another order, even of nearly the same energy, can halve or double a heavy mass.", "Values are capped at 50 mₑ. A heavier mass is only rough, and the interpolation's noise can make it far too light.", "These masses can depend strongly on the U, and with the same U two codes differed by a quarter in one of our tests. Real carriers in such a crystal may hop as small polarons, which are left out.", "The remaining notes are on the crystal's structure and ground state.", "In our tests on oxides of divalent Mn or Ni, the gap in r²SCAN with a U was mostly too narrow, by up to 1.8 eV.", "r²SCAN+U can choose the wrong magnetic order, or give one to a crystal that really has none."], "caution": "Some of these results are doubtful; see the notes after them.", "structure": {"cell": {"a": 7.955, "b": 5.357, "c": 7.566, "beta": 97.1}, "sites": [["Mn", "4c", 0.25, 0.25, 0], ["S", "4e", 0, 0.1165, 0.25], ["O", "8f", 0.0083, 0.2719, 0.09], ["O", "8f", 0.1559, 0.0396, 0.7732]], "relaxed_in": "r²SCAN+U (U = 1.7 eV on Mn)", "starting_structure": "a calculated one from the Open Quantum Materials Database"}, "values": {"electron_mass_mₑ": 0.77, "electron_masses_by_direction_mₑ": {"at 16° from [10−1]": 0.72, "along b": 0.78, "at 13° from [101]": 0.81}, "electron_density_of_states_mass_mₑ": 0.74, "effective_density_of_conduction_states_at_300_K_per_cm3": 1.6e+19, "distance_to_the_next_conduction_band_of_its_spin_eV": 0.48, "hole_mass_mₑ": 6.7, "hole_masses_by_direction_mₑ": {"at 13° from [10−1]": 3.4, "at 10° from [101]": 6.6, "along b": "over 50"}, "hole_density_of_states_mass_mₑ": 8.4, "effective_density_of_valence_states_at_300_K_per_cm3": 6.1e+20, "distance_to_the_next_valence_band_of_its_spin_eV": 0.0}, "ground_state": {"method": "r²SCAN+U", "program": "dft", "energy_above_hull_meV_per_atom": 85, "magnetic_order": "antiferromagnetic"}, "notes_on_the_results": {"notes": ["Holes: 3.42 mₑ at 13° from [10−1], 6.57 at 10° from [101] and 170 along b, with a harmonic mean of 6.66. Their density-of-states mass, with all bands and valleys, is 8.40 mₑ. At the edge's own wavevector, the next band of its spin lies 0.16 eV lower. Among the states within 0.1 eV of the edge, that vertical distance falls to zero.", "The magnetic cell is twice as large as the crystal's primitive cell. That folds the bands, so the next band can be the same one, brought from another wavevector.", "The remaining notes are on the crystal's structure and ground state.", "The crystal lies 85 meV per atom above another structure of this formula, a measured one (COD 1538523) in space group Cmcm."], "on_the_method": {"known_error": "We have no test on magnets or on bands as narrow as its holes', whose masses depend strongly on the functional and the U, and whose real carriers often hop as small polarons."}}, "run_times": {"this_property": ["r²SCAN+U single point with band energies, 5 runs (24 atoms, 128 k-points, spin-polarised): from 24 s (bands at 54 k-points) to 1.8 min (bands at 291 k-points) on 16 vCPUs, summing to 5.0 min.", "BoltzTraP2, band interpolation and Boltzmann transport (24 atoms, 8 bands, 499 irreducible k-points): 6 s on 4 vCPUs (AMD EPYC).", "Together these used 81 vCPU-minutes."]}}